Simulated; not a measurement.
{"formula": "GdCoSi", "space_group": "P4/nmm", "property": "magnetic moments under pressure", "method": {"name": "r²SCAN, from cells of slightly less and more volume with the shape and atoms relaxed, at 0 K", "program": "dft", "known_error": "In our tests of r²SCAN on three strongly magnetic metals, the net moment's fall with pressure was within 12% of the measured one in two of them, but three times too small in YFe₂, and in 29 crystals whose d ln m/d ln V was 1 or more, another meta-GGA found no magnetic order in half, and typically differed by a factor of two in the rest."}, "notes": ["The remaining notes are on the crystal's structure and ground state.", "r²SCAN can choose the wrong magnetic order in a metal."], "structure": {"origin_choice": 2, "cell": {"a": 3.897, "c": 6.926}, "sites": [["Gd", "2c", 0.25, 0.25, 0.3276], ["Co", "2a", 0.75, 0.25, 0], ["Si", "2c", 0.25, 0.25, 0.8231]], "relaxed_in": "r²SCAN", "starting_structure": "a calculated one from the Materials Project"}, "values": {"log_moment_slope_with_log_volume": 0.05, "hydrostatic_bulk_modulus_GPa": 92.3}, "ground_state": {"method": "r²SCAN", "program": "dft", "energy_above_hull_meV_per_atom": 0, "magnetic_order": "antiferromagnetic"}, "notes_on_the_results": {"notes": ["With 2% less and more volume (steps of 0.02 in ln V), and the shape and atoms relaxed, in the same magnetic order, the pressure changes by +1.98 and −1.71 GPa, which is a bulk modulus of 92.3 GPa. Each 1% of volume changes a by 0.21% and c by 0.58%.", "The integral of the spin density's size, which is 2.61 μB per atom, changes by −0.09% when squeezed and by +0.10% when stretched, so d ln m/d ln V is 0.05."]}, "run_times": {"this_property": ["r²SCAN relaxation in a fixed cell, 7 runs (12 atoms, 486 k-points, spin-polarised): from 39 s (4 steps) to 2.0 min (5 steps) on 16 vCPUs (AMD EPYC), summing to 7.5 min."]}}